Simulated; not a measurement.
{"formula": "CaMo6S8", "space_group": "R-3", "property": "vacancy", "of": {"defect": "Ca vacancy", "charge": 0}, "method": {"name": "r²SCAN supercell, relaxed in a fixed cell", "program": "dft", "known_error": "In 25 pure metals the vacancy's energy was 0.3 eV from the measured one on average and up to 1.1 eV off; no alloy or metallic compound was checked, and of magnetic compounds only two oxides, whose O vacancies were 0.3 and 0.9 eV too high."}, "notes": ["It is in a supercell of 60 atoms that repeats every 11.3 Å.", "In the compound the chemical potential of Ca is at most its element's, and wherever it is lower, the vacancy costs less by as much."], "structure": {"cell": {"a": 9.242, "c": 11.374}, "sites": [["Ca", "3a", 0, 0, 0], ["Mo", "18f", 0.0158, 0.1728, 0.4024], ["S", "6c", 0, 0, 0.2396], ["S", "18f", 0.0068, 0.3777, 0.251]], "relaxed_in": "r²SCAN", "starting_structure": "a calculated one from the Materials Project"}, "values": {"formation_energy_with_its_atom_put_in_its_element_eV": 4.83, "the_same_with_no_atom_moved_eV": 5.07, "element_as": "fcc Ca (space group Fm-3m)", "change_of_net_moment_muB": 0.0}, "ground_state": {"method": "r²SCAN", "program": "dft", "energy_above_hull_meV_per_atom": 0, "magnetic_order": "none"}, "notes_on_the_results": {"notes": ["Relaxing moves the nearest atoms: 8 S by between 0.04 Å inwards and 0.08 Å outwards.", "A learned potential (PET-OMat) gave DFT its first guess, and found no other low minimum by pushing the atoms around this vacancy.", "The remaining notes are on the crystal's structure and ground state.", "The ground state's Fermi level lies about 0.3 eV below a gap of about 1.3 eV, with 2 holes between them for every 15 atoms."]}, "run_times": {"this_property": ["The learned potential PET-OMat, relaxations of a supercell with a vacancy (59 atoms, 1 defect position): 28 s on 16 vCPUs (Intel Xeon).", "r²SCAN relaxation in a fixed cell, 2 runs (3×3×3 k-mesh): 22 s (60 atoms, 5 steps) and 31 s (59 atoms, 7 steps) on 16 vCPUs (AMD EPYC).", "r²SCAN single point, 5 runs: from 12 s (15 atoms, 500 k-points) to 53 s (59 atoms, 3×3×3 k-mesh, spin-polarised) on 16 vCPUs (AMD EPYC), summing to 2.7 min.", "r²SCAN single point (15 atoms, 108 k-points): 13 s on 4 vCPUs (AMD EPYC).", "Together these used 65 vCPU-minutes.", "Its runs, timed or not, include those on the perfect crystal, but not any shared ones behind its element's energy."]}}